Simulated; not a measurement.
{"formula": "Sr2InHfO6", "space_group": "P2_1/c", "property": "relaxed structure and formation energy", "method": {"name": "r²SCAN", "program": "dft", "known_error": "On oxides and halides in our tests, it missed measured formation enthalpies by 0.07 eV per atom and volumes by 1% on average. Its competing phases and elements may have used any of our builds. Put on one zero, their energies agreed within 0.13 meV per atom in nine of ten, but about one magnetic run in fifty ended in another state."}, "notes": ["A learned potential took the relaxation's first steps, and DFT finished it. No distortion of lower symmetry was looked for, except any that an order of spins or orbitals brings, so the crystal may be unstable against one.", "The values with spin–orbit coupling rest on a further run, with no atom moved and the spins started along c. All the others leave it out.", "The hull is built from a list of measured and predicted phases of these elements, in the same method. Most of those were relaxed by a learned potential and then loosely by DFT, which in a few left the potential's cell as it was.", "In our tests the cohesive energies of 22 transition metals missed by 0.4 eV per atom on average, and a compound carries its elements' errors in proportion.", "The states at the Fermi level are averaged over about 0.1 eV.", "A label such as O1 counts that element's sites, in the structure's order.", "Our list of phases has no other structure of this formula, so none was compared.", "r²SCAN can give a metal moments that are too large, or that the real one lacks, and can choose the wrong order."], "caution": "Some of these results are doubtful; see the notes after them.", "values": {"formation_energy_eV_per_atom": -2.82, "energy_above_hull_meV_per_atom": 106, "cohesive_energy_eV_per_atom": 5.76, "band_gap_eV": 0.0, "states_at_fermi_level_per_eV_per_atom": 0.65, "unenhanced_sommerfeld_coefficient_mJ_per_K2_per_mol_of_atoms": 1.52, "density_g_per_cm3": 6.74, "volume_Å3_per_atom": 13.92, "magnetic_order": "ferromagnetic", "kind_of_order_is_decided_in_this_method": true, "net_moment_μB_per_formula_unit": 1.0, "formation_energy_with_spin_orbit_eV_per_atom": -2.819, "band_gap_with_spin_orbit_eV": 0.0, "states_at_fermi_level_with_spin_orbit_per_eV_per_atom": 0.64, "dimensions_of_bonding": 3, "is_polar": false, "nearest_neighbours_Å": {"Hf–O": 2.07, "In–O": 2.14, "Sr–O": 2.52}, "neighbours": {"Sr": "10 O (8 at 2.52 to 2.91 and 2 at 3.30 to 3.31 Å) [2 more O at 3.49 Å]", "In": "6 O (4 at 2.14 and 2 at 2.15 Å) [InO₆ octahedron]", "Hf": "6 O at 2.07 Å [HfO₆ octahedron]", "O1": "1 Hf at 2.07 Å, 1 In at 2.14 Å (Hf–O–In 156°) and 3 Sr (1 at 2.55, 1 at 2.79 and 1 at 2.88 Å)", "O2": "1 Hf at 2.07 Å, 1 In at 2.15 Å (Hf–O–In 155°) and 3 Sr (1 at 2.55, 1 at 2.77 and 1 at 2.91 Å)", "O3": "1 Hf at 2.07 Å, 1 In at 2.14 Å (Hf–O–In 155°) and 4 Sr (2 at 2.52 to 2.64 and 2 at 3.30 to 3.31 Å)"}, "shortest_distances_of_other_pairs_Å": {"Sr–In": 3.4, "Sr–Hf": 3.41}, "lowest_mixture_of_other_formulas": [{"formula": "SrHfO3", "space_group": "Pnma", "share_of_atoms": 0.5, "formation_energy_eV_per_atom": -3.652, "structure_is_from": "the Materials Project"}, {"formula": "SrIn2O4", "space_group": "Pnma", "share_of_atoms": 0.35, "formation_energy_eV_per_atom": -2.242, "structure_is_from": "the Materials Project"}, {"formula": "SrO2", "space_group": "C2/c", "share_of_atoms": 0.15, "formation_energy_eV_per_atom": -2.097, "structure_is_from": "OQMD"}], "energy_above_that_mixture_meV_per_atom": 106}, "structure": {"cell": {"a": 5.795, "b": 5.851, "c": 10.043, "beta": 125.16}, "sites": [["Sr", "4e", 0.2408, 0.0356, 0.749], ["In", "2a", 0, 0, 0], ["Hf", "2d", 0.5, 0, 0.5], ["O", "4e", 0.178, 0.2085, 0.4609], ["O", "4e", 0.2512, 0.7184, 0.4585], ["O", "4e", 0.3312, 0.0215, 0.2547]], "relaxed_in": "r²SCAN", "before_relaxation": {"source": "a calculated one from the Alexandria database", "space_group": "P2_1/c", "cell": {"a": 5.845, "b": 5.92, "c": 10.134, "beta": 125.08}, "sites": [["Sr", "4e", 0.2399, 0.0376, 0.7487], ["In", "2a", 0, 0, 0], ["Hf", "2d", 0.5, 0, 0.5], ["O", "4e", 0.1776, 0.2067, 0.4601], ["O", "4e", 0.2515, 0.7195, 0.4567], ["O", "4e", 0.3353, 0.0241, 0.2561]]}}, "notes_on_the_results": {"notes": ["Through its 10 O, Sr shares faces with 2 Sr, 2 In and 2 Hf, edges with 4 Sr, 2 In and 2 Hf, and corners with 8 Sr. Through its 6 O, In shares faces with 4 Sr, edges with 4 Sr, and corners with 6 Hf. Through its 6 O, Hf shares faces with 4 Sr, edges with 4 Sr, and corners with 6 In.", "The formation energy is relative to fcc Sr (ferromagnetic in r²SCAN, unlike the real metal; the moments lower that metal by about 8 meV per Sr atom), tetragonal In, hcp Hf and O₂ molecules.", "The SrO₂ in the mixture lies 9 meV per atom below a measured form, which is in space group I4/mmm (COD 1010114).", "The crystal's carriers and moments are those of holes in its anions' p bands. A functional without exact exchange spreads such holes too far, and so can a hybrid on the same symmetric structure. A real crystal would probably trap them, on single anions or in bonds between two, and not be a magnetic metal."]}, "run_times": {"relaxation_and_ground_state": ["The learned potential PET-MAD, first guess at the structure, which DFT may not use (20 atoms): 19 s on 4 vCPUs (AMD EPYC).", "r²SCAN single point, 2 runs (20 atoms): 19 s (96 k-points, light settings) and 22 s (36 k-points, spin-polarised) on 4 vCPUs (AMD EPYC).", "r²SCAN single point, 35 runs: from 9 s (20 atoms, 96 k-points, spin-polarised, light settings) to 42 s (40 atoms, 48 k-points, spin-polarised, light settings) on 16 vCPUs (AMD EPYC), summing to 16 min.", "r²SCAN relaxation (20 atoms, 150 k-points, spin-polarised, 5 steps): 23 s on 16 vCPUs (AMD EPYC).", "r²SCAN single point with band energies, 2 runs (20 atoms, 336 k-points, spin-polarised): 38 s (bands at 21 k-points) and 61 s (bands at 241 k-points) on 16 vCPUs (AMD EPYC).", "r²SCAN single point with density of states (20 atoms, 64 k-points, 512-point k-mesh for the density of states, spin-polarised): 33 s on 16 vCPUs (AMD EPYC).", "r²SCAN+SOC single point with density of states (20 atoms, 64 k-points, 512-point k-mesh for the density of states): 1.9 min on 16 vCPUs (AMD EPYC).", "Together these used 5.5 vCPU-hours."]}}